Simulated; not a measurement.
{"formula": "NaAgC2", "space_group": "P4/mmm", "property": "relaxed structure and formation energy", "method": {"name": "r²SCAN", "program": "dft", "known_error": "On alloys and other crystals with few anions or none in our tests, it missed measured formation enthalpies by 0.05 eV per atom and volumes by 1.5% on average. Its competing phases and elements may have used any of our builds. Put on one zero, their energies agreed within 0.13 meV per atom in nine of ten, but about one magnetic run in fifty ended in another state."}, "notes": ["A learned potential took the relaxation's first steps, and DFT finished it. No distortion of lower symmetry was looked for, except any that an order of spins or orbitals brings, so the crystal may be unstable against one.", "The hull is built from a list of measured and predicted phases of these elements, in the same method. Most of those were relaxed by a learned potential and then loosely by DFT, which in a few left the potential's cell as it was.", "In our tests the cohesive energies of 22 transition metals missed by 0.4 eV per atom on average, and a compound carries its elements' errors in proportion.", "The formation energy is relative to bcc Na, fcc Ag and graphite.", "Our list of phases has no other structure of this formula, so none was compared.", "In an intermetallic compound, boride, carbide or silicide of a transition metal, the gap in r²SCAN can be too wide as well as too narrow."], "values": {"formation_energy_eV_per_atom": 0.368, "energy_above_hull_meV_per_atom": 396, "cohesive_energy_eV_per_atom": 4.43, "band_gap_eV": 1.2, "gap_is_direct": false, "least_direct_gap_eV": 1.93, "density_g_per_cm3": 3.5, "volume_Å3_per_atom": 18.37, "magnetic_order": "none", "dimensions_of_bonding": 3, "is_polar": false, "nearest_neighbours_Å": {"C–C": 1.24, "Ag–C": 2.04, "Na–C": 2.7}, "neighbours": {"Na": "8 C at 2.70 Å", "Ag": "2 C at 2.04 Å (180° apart)", "C": "1 C at 1.24 Å, 1 Ag at 2.04 Å (C–C–Ag 180°) and 4 Na at 2.70 Å"}, "shortest_distances_of_other_pairs_Å": {"Na–Na": 3.72, "Ag–Ag": 3.72, "Na–Ag": 3.74}, "lowest_mixture_of_other_formulas": [{"formula": "NaC64", "space_group": "P6_3/mmc", "share_of_atoms": 0.508, "formation_energy_eV_per_atom": -0.001, "structure_is_from": "the Materials Project"}, {"formula": "NaAg2", "space_group": "Fd-3m", "share_of_atoms": 0.375, "formation_energy_eV_per_atom": -0.074, "structure_is_from": "the Materials Project"}, {"formula": "Na", "share_of_atoms": 0.117}], "energy_above_that_mixture_meV_per_atom": 396}, "structure": {"cell": {"a": 3.72, "c": 5.311}, "sites": [["Na", "1a", 0, 0, 0], ["Ag", "1d", 0.5, 0.5, 0.5], ["C", "2h", 0.5, 0.5, 0.1166]], "relaxed_in": "r²SCAN", "before_relaxation": {"source": "a calculated one from the Materials Cloud three-dimensional crystals database, as copied in the data set Massive Atomic Diversity", "space_group": "P4/mmm", "cell": {"a": 3.719, "c": 5.274}, "sites": [["Na", "1a", 0, 0, 0], ["Ag", "1d", 0.5, 0.5, 0.5], ["C", "2h", 0.5, 0.5, 0.1182]]}}, "notes_on_the_results": {"notes": ["Through its 8 C, Na shares faces with 4 Na, and edges with 4 Na. That count leaves out Ag.", "No moments survive from a start with parallel spins.", "The band gap is indirect, from M to R. The least direct gap lies at R."]}, "run_times": {"relaxation_and_ground_state": ["r²SCAN single point, 2 runs (4 atoms): 4 s (490 k-points) and 6 s (108 k-points, spin-polarised) on 4 vCPUs (AMD EPYC).", "r²SCAN relaxation (4 atoms, 108 k-points, 6 steps): 5 s on 4 vCPUs (AMD EPYC).", "r²SCAN single point with band energies, 2 runs (4 atoms, 108 k-points): 5 s (bands at 15 k-points) and 6 s (bands at 99 k-points) on 4 vCPUs (AMD EPYC).", "Together these used 1.7 vCPU-minutes."]}}